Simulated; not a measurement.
{"formula": "GaAs", "crystal": "GaAs", "space_group": "F-43m", "property": "how much a point defect lowers the lattice thermal conductivity", "of": {"defect": "Ta between the atoms", "charge": 2, "unpaired_electrons": 3, "masses_amu": {"Ta": 180.9}, "1e20_per_cm3_as_percent_of_the_atoms": 0.23}, "series": ["Defects between the atoms in GaAs, at a charge of +2, as scatterers of heat", "Ta between the atoms in GaAs, at each charge, as a scatterer of heat", "Ta between the atoms in different crystals, at a charge of +2, as a scatterer of heat"], "method": {"programs": "VASP 6.6.1 for the forces, phono3py 4.13 for three-phonon scattering and the Boltzmann equation, FourPhonon 1.3 for four-phonon scattering, and our own scripts for the sum over the three lowest branches, isotope scattering (by Tamura's formula), relaxations, force constants and T-matrix", "steps": ["The defect's spin and starting structure were taken from a separate search of ours in VASP, among several structures. By that search's energies in r²SCAN, set against HSE06's band edges, this is its stable charge for Fermi levels from 0 to 0.82 eV above the valence-band top, in a gap of 1.36 eV.", "It was relaxed in r²SCAN in supercells of 64 and 216 sites, and from r²SCAN's structure in HSE06 and in PBEsol in 64, each at that method's own lattice constants, in a uniform background charge, with its spin held. Since one k-point can distort a defect in the small supercell, r²SCAN relaxed it there with 4 symmetric ones, and the force that one alone then leaves was taken out of the other two methods' relaxations. Its distances and stretching constants are given for the large supercell in r²SCAN, and for the small one in the other two. ", "In each of those, force constants were calculated for the guest and its first neighbours, and for any far-moved or spin-bearing atoms and their neighbours, by moves of ±0.02 Å, with symmetry used for equivalent atoms. HSE06 and PBEsol take the change from the small supercell to the large one from r²SCAN. Further out, to about 11 Å, the change in the force constants comes from the defect's strain and the pure crystal's third-order constants.", "Each phonon's rate of scattering is the T-matrix's, which holds to all orders for one defect in an endless crystal (after Mingo and others, 2010). It's averaged over the defect's orientations, multiplied by the concentration, and added to the phonon's other rates. A rate that is given for a frequency is a weighted mean over the phonons within about 12% of it, each scaled to it as the fourth power (or within about 20% and as the square, for the pure crystal's). So near a sharp resonance it can be far from the rate at that very frequency. Mass and bonds interfere, so their separate parts don't add up to the whole. A resonance here is a frequency at which one scattering channel's phase shift rises through an odd multiple of π/2, where that channel scatters as strongly as it can. It may be sharp or very broad, and is counted only if the shift goes on by at least 0.1π before it falls back. The shifts are found with the crystal's spectrum smoothed over about 0.2% of its highest frequency, so a resonance that needs a sharper feature of that spectrum, such as a flat band's edge, isn't counted. In 200 tests on coarser grids of frequencies and wavevectors, 96% gave the same result within 3%. In the others the lowest resonance moved by up to 60%, or was found on only one grid.", "The pure crystal was relaxed in each method, at 0 K and with no thermal expansion. HSE06's was relaxed in r²SCAN with the hybrid's change in the forces and stress added, as found in a supercell of 64 atoms.", "Its harmonic force constants come from moving each atom by ±0.02 Å, in r²SCAN in a supercell of 216 atoms. HSE06's and PBEsol's are those, plus the method's own difference from r²SCAN in 64 atoms. Each supercell has one k-point, away from Γ, and a cutoff of 420 eV. The host's Ga has its d shell in the PAW core. The dipoles' long-range part has VASP's Born charges in PBEsol, and the electronic permittivity in r²SCAN from our DFT code. It's multiplied by 1.01 in HSE06 and 0.88 in PBEsol, as fitted to their distant force constants.", "Its third- and fourth-order constants were fitted to the forces in small, randomly shaken supercells, in r²SCAN and in PBEsol. HSE06 has no fit of its own. It takes r²SCAN's, with the third order multiplied by 1.03, the ratio of the two methods' cubic forces in one shaken supercell.", "The conductivity is the lattice's alone, with three-phonon, four-phonon and natural isotope scattering, and is a mean over directions unless one is named. Relaxation times were summed over a mesh of 29,791 wavevectors, except in the three lowest branches, which our own script summed over 6,000 distinct ones that crowd towards Γ. There the three- and four-phonon rates are interpolated, with the three-phonon ones near Γ calculated on meshes two and four times as fine. For longer waves than were calculated, both are taken to fall as the square of the frequency. What the full solution of the Boltzmann equation adds to the relaxation times' result was taken from a mesh of 9,261 wavevectors, and the tunnelling between branches was added."], "known_error": "This method missed our pass mark against measurements at 300 K. For 11 impurities that give few free carriers, r²SCAN's added thermal resistivity is typically off by a factor of 1.6, either way, where the mark was 1.5. The worst three are off by 2.5 to 3, and the conductivity itself typically by 22%. Of 21 pairs of their samples that differ clearly, 15 are in the right order. A twelfth impurity gave no result. No interstitial is in that check. It's much worse for dopants that give free carriers. For five in Si, 3C-SiC and GaN, the measured added resistivity is typically four times r²SCAN's, and can be far more, probably because the carriers' own scattering is left out. So these values aren't those of a crystal with that many free carriers. The change in the force constants is cut off beyond the nearest atoms, in every method alike. Against r²SCAN's own forces for a frozen sound wave, on ten dopants, that put the bonds' part of the scattering off by about 10% in the middle of the acoustic band, and by a typical factor of 1.5 (2.7 at worst) at the lowest frequencies tested, either way. Against published calculations of 12 defects, r²SCAN's added resistivity is within 40% for nine. For three shallow dopants it's about two to four times smaller than theirs, which we haven't explained."}, "results": {"r²SCAN": {"mean_conductivity_at_300_K_without_free_carriers_W_per_m_K": {"pure": 43.2, "1e17 per cm³": 43.1, "1e18 per cm³": 42.5, "1e19 per cm³": 37.7, "1e20 per cm³": 21.8, "1e21 per cm³": 8.51}, "defects_per_cm3_that_lower_it_by": {"a tenth": 7.6e+18, "half": 1e+20}, "with_1e20_defects_per_cm3": {"fall_at_300_K_percent": 49, "added_thermal_resistivity_at_300_K_m_K_per_kW": 23, "conductivity_at_300_K_with_part_of_the_scattering_W_per_m_K": {"the change of the bonds alone, as if the guest had no mass": 27.2}, "other_conductivities_W_per_m_K": {"at 200 K": {"pure": 70.5, "with_defects": 29.4}, "at 400 K": {"pure": 30.7, "with_defects": 17.6}, "at 600 K": {"pure": 19.0, "with_defects": 12.7}, "with boundaries that limit free paths to 20 nm, at 300 K": {"pure": 7.19, "with_defects": 4.97}, "with boundaries that limit free paths to 100 nm, at 300 K": {"pure": 16.6, "with_defects": 9.09}, "with boundaries that limit free paths to 1000 nm, at 300 K": {"pure": 31.2, "with_defects": 14.7}}, "below_which_half_of_the_heat_is_carried_by_relaxation_times_at_300_K": {"frequency_THz": {"pure": 1.8}, "free_path_nm": {"pure": 190}}, "mean_scattering_rates_of_phonons_at_300_K_per_ns": {"0.5 THz": {"by_the_defects": 0.096, "by_their_bonds_alone": 0.017, "in_the_pure_crystal": 2.2}, "1 THz": {"by_the_defects": 2.2, "by_their_bonds_alone": 0.33, "in_the_pure_crystal": 4.8}, "1.5 THz": {"by_the_defects": 19, "by_their_bonds_alone": 3.5, "in_the_pure_crystal": 9.0}, "2 THz": {"by_the_defects": 83, "by_their_bonds_alone": 64, "in_the_pure_crystal": 30}, "3 THz": {"by_the_defects": 110, "by_their_bonds_alone": 97, "in_the_pure_crystal": 49}, "4 THz": {"by_the_defects": 25, "by_their_bonds_alone": 140, "in_the_pure_crystal": 85}}}, "lowest_resonance": {"frequency_THz": 3.1}, "the_guest's_neighbours": [{"to": "4 Ga", "distance_Å": 2.67, "stretching_constant_eV_per_Å2": 4.7}, {"to": "6 As", "distance_Å": 2.85, "stretching_constant_eV_per_Å2": 2.4}], "principal_stiffnesses_against_moving_that_atom_alone_eV_per_Å2": {"Ta": [8.6, 8.6, 8.6]}}, "HSE06": {"mean_conductivity_at_300_K_without_free_carriers_W_per_m_K": {"pure": 46.9, "1e17 per cm³": 46.8, "1e18 per cm³": 46.2, "1e19 per cm³": 40.9, "1e20 per cm³": 23.5, "1e21 per cm³": 9.12}, "defects_per_cm3_that_lower_it_by": {"a tenth": 7.4e+18, "half": 1e+20}, "with_1e20_defects_per_cm3": {"fall_at_300_K_percent": 50, "added_thermal_resistivity_at_300_K_m_K_per_kW": 21, "conductivity_at_300_K_with_part_of_the_scattering_W_per_m_K": {"the change of the bonds alone, as if the guest had no mass": 29.5}, "other_conductivities_W_per_m_K": {"at 200 K": {"pure": 76.5, "with_defects": 31.7}, "at 400 K": {"pure": 33.4, "with_defects": 19.0}, "at 600 K": {"pure": 20.8, "with_defects": 13.8}, "with boundaries that limit free paths to 20 nm, at 300 K": {"pure": 7.42, "with_defects": 5.13}, "with boundaries that limit free paths to 100 nm, at 300 K": {"pure": 17.3, "with_defects": 9.49}, "with boundaries that limit free paths to 1000 nm, at 300 K": {"pure": 33.3, "with_defects": 15.5}}, "below_which_half_of_the_heat_is_carried_by_relaxation_times_at_300_K": {"frequency_THz": {"pure": 1.8}, "free_path_nm": {"pure": 220}}, "mean_scattering_rates_of_phonons_at_300_K_per_ns": {"0.5 THz": {"by_the_defects": 0.089, "by_their_bonds_alone": 0.014, "in_the_pure_crystal": 1.9}, "1 THz": {"by_the_defects": 1.9, "by_their_bonds_alone": 0.28, "in_the_pure_crystal": 4.4}, "1.5 THz": {"by_the_defects": 16, "by_their_bonds_alone": 2.9, "in_the_pure_crystal": 7.9}, "2 THz": {"by_the_defects": 80, "by_their_bonds_alone": 62, "in_the_pure_crystal": 27}, "3 THz": {"by_the_defects": 110, "by_their_bonds_alone": 100, "in_the_pure_crystal": 50}, "4 THz": {"by_the_defects": 27, "by_their_bonds_alone": 96, "in_the_pure_crystal": 70}}}, "lowest_resonance": {"frequency_THz": 3.2}, "the_guest's_neighbours": [{"to": "4 Ga", "distance_Å": 2.67, "stretching_constant_eV_per_Å2": 4.9}, {"to": "6 As", "distance_Å": 2.84, "stretching_constant_eV_per_Å2": 2.6}], "principal_stiffnesses_against_moving_that_atom_alone_eV_per_Å2": {"Ta": [9.3, 9.3, 9.3]}}, "PBEsol": {"mean_conductivity_at_300_K_without_free_carriers_W_per_m_K": {"pure": 36.9, "1e17 per cm³": 36.9, "1e18 per cm³": 36.4, "1e19 per cm³": 32.4, "1e20 per cm³": 19.6, "1e21 per cm³": 8.08}, "defects_per_cm3_that_lower_it_by": {"a tenth": 7.7e+18, "half": 1.2e+20}, "with_1e20_defects_per_cm3": {"fall_at_300_K_percent": 47, "added_thermal_resistivity_at_300_K_m_K_per_kW": 24, "conductivity_at_300_K_with_part_of_the_scattering_W_per_m_K": {"the change of the bonds alone, as if the guest had no mass": 24.0}, "other_conductivities_W_per_m_K": {"at 200 K": {"pure": 61.0, "with_defects": 26.9}, "at 400 K": {"pure": 26.2, "with_defects": 15.6}, "at 600 K": {"pure": 16.1, "with_defects": 11.1}, "with boundaries that limit free paths to 20 nm, at 300 K": {"pure": 6.14, "with_defects": 4.34}, "with boundaries that limit free paths to 100 nm, at 300 K": {"pure": 13.6, "with_defects": 7.81}, "with boundaries that limit free paths to 1000 nm, at 300 K": {"pure": 25.8, "with_defects": 12.7}}, "below_which_half_of_the_heat_is_carried_by_relaxation_times_at_300_K": {"frequency_THz": {"pure": 1.6}, "free_path_nm": {"pure": 250}}, "mean_scattering_rates_of_phonons_at_300_K_per_ns": {"0.5 THz": {"by_the_defects": 0.12, "by_their_bonds_alone": 0.021, "in_the_pure_crystal": 1.9}, "1 THz": {"by_the_defects": 2.9, "by_their_bonds_alone": 0.45, "in_the_pure_crystal": 5.0}, "1.5 THz": {"by_the_defects": 30, "by_their_bonds_alone": 12, "in_the_pure_crystal": 11}, "2 THz": {"by_the_defects": 86, "by_their_bonds_alone": 77, "in_the_pure_crystal": 44}, "3 THz": {"by_the_defects": 110, "by_their_bonds_alone": 88, "in_the_pure_crystal": 70}, "4 THz": {"by_the_defects": 27, "by_their_bonds_alone": 190, "in_the_pure_crystal": 130}}}, "lowest_resonance": {"frequency_THz": 2.0}, "the_guest's_neighbours": [{"to": "4 Ga", "distance_Å": 2.67, "stretching_constant_eV_per_Å2": 4.7}, {"to": "6 As", "distance_Å": 2.83, "stretching_constant_eV_per_Å2": 2.3}], "principal_stiffnesses_against_moving_that_atom_alone_eV_per_Å2": {"Ta": [8.2, 8.2, 8.2]}}}, "agreement": "At 300 K, 1e20 of these defects per cm³ lower the mean conductivity by 49% in r²SCAN, 50% in HSE06 and 47% in PBEsol. So the methods agree closely on the added resistivity, whose largest value is 1.13 times the smallest. The lowest resonance is at 3.1 THz in r²SCAN, 3.2 THz in HSE06 and 2.0 THz in PBEsol.", "structure": {"host": {"cell_in_Å": {"r²SCAN": {"a": 5.672}, "HSE06": {"a": 5.667}, "PBEsol": {"a": 5.683}}, "sites_in_r²SCAN": [["Ga", "4a", 0.0, 0.0, 0.0], ["As", "4c", 0.25, 0.25, 0.25]], "starting_structure": "a measured one from the Crystallography Open Database"}, "the_guest's_place_in_r²SCAN_as_fractions_of_the_cell": [0.25, 0.25, 0.75], "nearby_atoms_in_r²SCAN_in_Å_from_the_guest_with_x_along_a_and_y_in_the_plane_of_a_and_b": [["Ta", 0.0, 0.0, 0.0], ["Ga", -1.54, -1.54, 1.54], ["Ga", 1.54, 1.54, 1.54], ["Ga", -1.54, 1.54, -1.54], ["Ga", 1.54, -1.54, -1.54], ["As", 0.0, 0.0, 2.85], ["As", -2.85, 0.0, 0.0], ["As", 0.0, 2.85, 0.0], ["As", 0.0, -2.85, 0.0], ["As", 2.85, 0.0, 0.0], ["As", 0.0, 0.0, -2.85]]}, "notes": {"on all the methods": ["These values are for this defect alone, spread at random, with no clusters or precipitates. The higher concentrations may be far more than the crystal can dissolve.", "A charged defect comes with free carriers or with other defects that balance its charge, and their own scattering is left out, as is any heat that carriers conduct. For a shallow dopant, the free carriers can scatter more than the dopant does.", "The charge's pull on the ions is included only within the supercell. In 16 tests in r²SCAN, carrying it on to 11 Å by Coulomb's law typically raised the added resistivity by about 10% (from −4 to +21%), so it's probably a little low here, unless other charges screen that pull. The rates at the lowest frequencies typically rose by half, and at most nearly threefold, while some others fell. In 56 more tests it moved the lowest resonance by over 10% in about a tenth, and at most by a factor of two.", "Scattering by the defect's spin, or by its hopping between equivalent distortions, is left out.", "Spin–orbit coupling is left out.", "In r²SCAN, the added resistivity at 1e20 per cm³ changes by 1.1% without the finest mesh of wavevectors, by relaxation times.", "The pure crystal's own force constants and scattering rates were calculated once beforehand, in 113 core-hours, which the runs below leave out.", "VASP prints its BRMIX warning once in a charged cell's first, rough run, since that starts from neutral atoms' density. That one is harmless."]}, "run_times": ["r²SCAN relaxation in VASP, 2 runs (65 to 217 atoms): 506 to 1,744 s each on 32 vCPUs (AMD EPYC).", "r²SCAN relaxation in VASP (65 atoms): 126 s on 16 vCPUs (AMD EPYC).", "r²SCAN force constants in VASP (65 atoms): 1,115 s on 16 vCPUs (Intel Xeon).", "the change in the force constants, and the supercell's stability, 4 runs: 1 to 2 s each on 4 vCPUs (AMD EPYC).", "r²SCAN force constants in VASP, 3 runs (217 atoms): 2,033 to 2,169 s each on 32 vCPUs (AMD EPYC).", "the T-matrix, and the Boltzmann equation in phono3py, 3 runs: 324 to 331 s each on 16 vCPUs (AMD EPYC, Intel Xeon).", "the scattering's phase shifts, for any resonances, 3 runs: 56 to 89 s each on 16 vCPUs (AMD EPYC).", "HSE06 relaxation in VASP (65 atoms): 884 s on 16 vCPUs (AMD EPYC).", "HSE06 single point, with the orbitals' phases, in VASP (65 atoms): 402 s on 16 vCPUs (Intel Xeon).", "HSE06 force constants in VASP, 3 runs (65 atoms): 1,739 to 3,985 s each on 16 vCPUs (AMD EPYC, Intel Xeon).", "PBEsol relaxation in VASP (65 atoms): 264 s on 16 vCPUs (Intel Xeon).", "PBEsol force constants in VASP (65 atoms): 806 s on 16 vCPUs (AMD EPYC)."]}